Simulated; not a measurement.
{"formula": "Ba2LuBiO6", "space_group": "R-3", "property": "elastic stiffness", "method": {"name": "r²SCAN, from the stresses under small strains with the atoms relaxed, at 0 K", "program": "dft", "known_error": "In our tests of r²SCAN on semiconductors and insulators without moments, the bulk modulus was typically 6% from the measured one (167 crystals), and the shear modulus 4%, mostly too high (57)."}, "notes": ["The values leave out spin–orbit coupling.", "The remaining notes are on the crystal's structure and ground state.", "The gap in r²SCAN is typically 20 to 30% too narrow, by our tests."], "caution": "Some of these results are doubtful; see the notes after them.", "values": {"bulk_modulus_GPa": null, "shear_modulus_GPa": null, "young_modulus_GPa": null, "poisson_ratio": null, "elastically_stable": null, "elastic_constants_GPa": null, "density_g_per_cm3": 8.09}, "structure": {"cell": {"a": 6.038, "c": 14.723}, "sites": [["Ba", "6c", 0, 0, 0.2502], ["Lu", "3a", 0, 0, 0], ["Bi", "3b", 0, 0, 0.5], ["O", "18f", 0.007, 0.4683, 0.2486]], "relaxed_in": "r²SCAN", "starting_structure": "a calculated one from the Materials Project"}, "ground_state": {"method": "r²SCAN", "program": "dft", "energy_above_hull_meV_per_atom": 0, "magnetic_order": "none"}, "notes_on_the_results": {"notes": ["A strain of about 1% moves atoms by up to 0.32 Å, too far for the stresses to be taken as linear in it, so there are no reliable elastic constants. The crystal is very soft along that motion, or unstable. Atoms of the site O move furthest, one of them roughly along a, under the strain ε₃ = +1%, ε₄ = +1.5% (x along a and y in the plane of a and b).", "A linear fit to the stresses all the same gives, in GPa, C₁₁ = 196, C₁₂ = 113, C₁₃ = 96.2, C₃₃ = 202, C₄₄ = 61.0, C₁₄ = 8.3, C₁₅ = 2.1 (atoms relaxed under strains of about 1%, x along a and y in the plane of a and b). Hill's mean of those gives a bulk modulus of 134 GPa and a shear modulus of 50.5 GPa. These numbers may be far off, and don't count as results."]}, "run_times": {"this_property": ["r²SCAN relaxation in a fixed cell for the elastic constants, 3 runs (10 atoms, 5×5×5 k-mesh): from 27 s (6 steps) to 75 s (7 steps) on 4 vCPUs, summing to 2.2 min.", "r²SCAN relaxation in a fixed cell for the elastic constants (10 atoms, 5×5×5 k-mesh, 7 steps): 4 s on one H100 GPU.", "Together these used 8.8 vCPU-minutes and 4 s of an H100."]}}